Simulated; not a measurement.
{"formula": "Ac4Co3FeO12", "space_group": "P-1", "property": "refractive index and optical absorption", "method": {"name": "r²SCAN+U by independent particles, moved to HSE06's gap, without excitons, local fields, phonons or spin–orbit coupling", "program": "dft", "known_error": "We have no test on magnets, and in our tests on 54 other crystals with direct gaps over 1.2 eV, it missed the refractive index measured below the gap by 3% on average."}, "notes": ["Spin–orbit coupling, which is left out, may change the gap and this spectrum.", "HSE06 can hold up moments and open a false gap in a compound that is really a metal, as many with one d electron or a mixed valence are.", "The onsets share the error of HSE06's gap. In our tests on 44 magnetic insulators of 3d metals, HSE06 missed the measured gap, mostly an edge of absorption, by 0.7 eV on average, and was usually too wide.", "Coordinates of k are in the reciprocal axes of the conventional cell.", "The remaining notes are on the crystal's structure and ground state.", "In our tests on oxides, the gap in r²SCAN with a U missed measured ones by 0.5 eV on average, and was about as often too wide as too narrow.", "r²SCAN+U can choose the wrong magnetic order, or give one to a crystal that really has none."], "caution": "Some of these results are doubtful; see the notes after them.", "structure": {"cell": {"a": 5.532, "b": 5.555, "c": 7.87, "alpha": 90.05, "beta": 89.81, "gamma": 89.97}, "sites": [["Co", "1a", 0, 0, 0], ["Co", "1b", 0, 0, 0.5], ["Co", "1e", 0.5, 0.5, 0], ["Fe", "1h", 0.5, 0.5, 0.5], ["Ac", "2i", -0.0008, 0.4975, 0.2492], ["Ac", "2i", 0.5013, 0.0012, 0.751], ["O", "2i", -0.0019, 0.0226, 0.2553], ["O", "2i", 0.2315, 0.7362, 0.4876], ["O", "2i", 0.2503, 0.266, 0.99], ["O", "2i", 0.264, 0.2313, 0.5098], ["O", "2i", 0.2651, 0.749, 0.0123], ["O", "2i", 0.4979, 0.5211, 0.7526]], "relaxed_in": "r²SCAN+U (U = 2.3 eV on Co and 2.5 eV on Fe)", "starting_structure": "a guess, made by putting other elements into another crystal's structure, and relaxing or resizing it with learned potentials"}, "values": {"refractive_index_at_long_wavelengths": 2.6, "electronic_permittivity": 6.74, "refractive_index_at_589_nm": 3.09, "refractive_index_at_589_nm_by_polarisation": {"along c": 2.81, "at 42° from a": 3.21, "at 42° from b": 3.22}, "birefringence_at_long_wavelengths": 0.14, "birefringence_at_589_nm": 0.411, "abbe_number": null, "onset_of_direct_absorption_at_1_per_μm_eV": 2.31, "onset_above_band_gap_eV": 0.48, "onset_of_direct_absorption_at_10_per_μm_eV": 2.36, "direct_absorption_at_589_nm_per_μm": 0, "efficiency_of_an_ideal_solar_cell_0.5_μm_thick_by_direct_absorption_percent": 12.1}, "ground_state": {"method": "r²SCAN+U", "program": "dft", "energy_above_hull_meV_per_atom": 6, "magnetic_order": "ferromagnetic"}, "notes_on_the_results": {"notes": ["Every transition is moved up by 1.74 eV, which makes the least direct gap 2.31 eV, as in HSE06. The band gap in HSE06 is 1.83 eV, and without phonons nothing is absorbed between the two. The calculated cell is nearly 4 copies of a smaller one, whose bands it folds together, so the least direct gap here may be an indirect gap of that smaller cell.", "The transition across r²SCAN+U's least direct gap, at the zone-boundary point k = (0.5, 0, 0.5) in this cell's folded zone, is weak: its Kane energy 2|p|²/m is 0.11 eV, as a mean over polarisations. The first transition at that point whose mean Kane energy is 1 eV or more lies 0.13 eV higher. But absorption is strong just above that gap, so the transition across the least direct gap doesn't describe the edge.", "Some polarisation reaches 1 per μm at 2.31 eV, and at 2.45 eV all of them do, a spread of 0.14 eV. The first polarisation lies at 33° from b and the last nearly perpendicular to the ab plane, 90° apart.", "Up to 9 eV, the mean ε₂, smoothed by 0.1 eV, has peaks of 9.7 at 2.9 eV and 4.6 at 4.7 eV.", "The mean index rises by 0.7952 from 656 to 486 nm, for an Abbe number of 2.6, which doesn't count, since the crystal absorbs at or near those wavelengths.", "Sunlight (AM1.5G) offers 18.9 mA/cm² above the band gap of 1.83 eV, of which a film 500 nm thick on a mirror, with no reflection at its front, absorbs 8.7 by direct transitions. With only the radiative loss of a perfect absorber with that gap, a film's efficiency would be 12.1%. That is as uncertain as the absorption near the edge.", "The shift exceeds the gap that it corrects, so the strength of the absorption near the edge is uncertain. Where that absorption is strong, the index is uncertain too, even at long wavelengths. In a magnet one shift for all transitions is crude, and those within an ion's own shell, which colour many such crystals, are missing.", "In HSE06's run a moment on Co fell from 1.57 to 0.16 μB. In many like cases that we examined, a state that kept its moment lay lower in HSE06, so this gap may be a higher state's, and far off."]}, "run_times": {"this_property": ["HSE06 single point with band energies, 2 runs (20 atoms, 32 k-points, bands at 3 k-points, spin-polarised): 1.9 to 3.2 min each on 32 vCPUs (Intel Xeon).", "PBEsol+U single point, 2 runs (20 atoms, 12 k-points, spin-polarised): 36 to 74 s each on 4 vCPUs (Intel Xeon).", "PBEsol+U search for the lowest filling of the orbitals (20 atoms, 12 k-points, spin-polarised, light settings): 9.7 min on 4 vCPUs (Intel Xeon).", "r²SCAN+U single point with independent-particle optics, 2 runs (20 atoms, 196 k-points, spin-polarised): 7.1 min (1 k-point for the optics, 94 empty bands) and 64 min (123 empty bands, k·p interpolation between the k-points) on 16 vCPUs (Intel Xeon).", "Together these used 22 vCPU-hours."]}}